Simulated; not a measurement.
{"reaction": "GaHCl2 → GaHCl + Cl", "what": "Loss of Cl from dichlorohydridogallium as a radical, in the gas", "about": "Each species is calculated as one uncharged molecule in vacuum, in its lowest form found, whatever its form in a real solid, liquid or vapour. Molecules are chosen to fill series, and some have never been made.", "series": ["Loss of Cl from MHCl2 as a radical, in the gas", "Loss of X from GaHX2 as a radical, in the gas", "Loss of Cl from GaCl2Z as a radical, in the gas", "Loss of Cl from GaClₙH₃₋ₙ as a radical, in the gas"], "method": {"program": "The DFT code, in Gaussian basis sets, with all electrons and scalar relativity (X2C).", "structures": "Shapes, conformers and spins were searched with the learned potential OrbMol-v2. The lowest few of each spin were then relaxed in PBE0-D3(BJ), which also gave the harmonic vibrations. That used x2c-TZVPPall on C and H, and the energies' basis on other atoms.", "energies": "Single points on those structures, each with a search for lower electronic states, in x2c-TZVPPall (quadruple zeta from K on) with added diffuse functions, and with no counterpoise correction. Open shells are unrestricted, and so is a singlet where that lowers it. Each species has the spin that is lowest in ωB97M-V, which is the main method. ωB97M(2) is a double hybrid.", "CCSD(T)": "On restricted Hartree–Fock orbitals, in x2c-TZVPPall, plus MP2's change on going to x2c-QZVPPall with added diffuse functions. Hf to Hg instead have cc-pwCVTZ-PP and cc-pwCVQZ-PP, with core potentials. The valence is correlated, with any shells just under it, and the rest is frozen. It isn't extrapolated to a complete basis.", "thermal_terms": "An ideal gas at 1 bar, of rigid rotors with PBE0-D3(BJ)'s unscaled harmonic vibrations. The entropy of modes under about 100 cm⁻¹ is damped by Grimme's formula. Only one conformer counts, so entropies and free energies of floppy molecules are rough. All the methods share these terms, and the spin–orbit shift.", "charges_and_bond_orders": "Intrinsic charges and spin populations come from the DFT code's own form of intrinsic atomic orbitals, and bond orders are Wiberg–Mayer indices in similar orbitals.", "spin_orbit_coupling": "Only degenerate radicals' first-order lowering is counted, from their PBE0 orbitals, or for a free atom from the DFT code's built-in PBE atom."}, "check_against_measurements": "This reaction counts as unchecked, as the check had too few cases like it. On 36 measured main-group bond enthalpies (nearly all to H, halogens or alkyls, and none of them to Ga or In), ωB97M-V is off by a mean of 10 kJ/mol (3.1%), and passes the marks that were set beforehand.", "check_of_the_search": "Of 139 random reactions that were searched again, with 2.5 times the effort and other random starts, 0 of 263 species and 2 of 32 saddles came out over 4 kJ/mol lower. The largest fall in a barrier was 41 kJ/mol (13%). The reaction enthalpies moved by a mean of 0.1 kJ/mol (0.04%). That leaves out 1 whose repeat hadn't ended.", "products_less_reactants": {"enthalpy_at_298_K_kJ_per_mol": {"ωB97M-V": 421.8, "PBE0-D3(BJ)": 417.0, "r²SCAN-D4": 418.0, "ωB97M(2)": 424.3, "CCSD(T)": 423.0}, "agreement": "The 5 values agree on its sign. They span 7 kJ/mol, or 2% of ωB97M-V's.", "its_parts_kJ_per_mol": {"ωB97M-V electronic energy": 431.0, "spin–orbit shift": -3.7, "PBE0-D3(BJ) zero-point energy": -8.9, "heating to 298 K": 3.3}, "PBE0-D3(BJ)_entropy_at_298_K_J_per_mol_K": 136, "ωB97M-V_Gibbs_energy_at_1_bar_kJ_per_mol": {"298 K": 381, "500 K": 354, "700 K": 326}, "D3(BJ)_dispersion's_part_of_PBE0's_value_kJ_per_mol": 3.8}, "the_broken_bond_in_PBE0-D3(BJ)": {"ligand": "Cl", "distances_Å": {"Ga–Cl": 2.119}, "bond_order": 1.0, "relaxed_force_constant_N_per_m": 253, "ligand's_intrinsic_charge_e": -0.31, "ligand's_Bader_charge_e": -0.58, "electronic_energy_to_part_the_unrelaxed_fragments_kJ_per_mol": 430, "their_relaxation_afterwards_kJ_per_mol": {"the rest": -5, "the ligand": 0}}, "ceilings_on_the_rate": {"method": "A rough ceiling, as no path was searched: the equilibrium constant, times the rate at which the two products would rejoin if every collision of hard spheres 5 Å across did so, and at most kT/h. A barrier to rejoining, a change of spin or the need to line up makes the real rate lower, perhaps by powers of ten. It's the forward rate alone, in the high-pressure limit, so a small molecule at a reactor's pressure can be far slower, and a surface far faster. The rates aren't checked against measurements, and an error of 10 kJ/mol changes one 8-fold at 300 °C. The methods share their entropies, whose error can be tenfold too, and isn't in the spread.", "200 °C": {"log10_of_the_rate_per_s": {"ωB97M-V": -29.6, "PBE0-D3(BJ)": -29.0, "r²SCAN-D4": -29.2, "ωB97M(2)": -29.9, "CCSD(T)": -29.7}, "spread_across_methods_in_powers_of_ten": 0.8, "in_ωB97M-V": {"set_by": "the products' parting", "ΔH_kJ_per_mol": 422, "log10_of_the_prefactor_of_exp(−ΔH/RT)_per_s": 17.0}}, "300 °C": {"log10_of_the_rate_per_s": {"ωB97M-V": -21.5, "PBE0-D3(BJ)": -21.0, "r²SCAN-D4": -21.1, "ωB97M(2)": -21.7, "CCSD(T)": -21.6}, "spread_across_methods_in_powers_of_ten": 0.7, "in_ωB97M-V": {"set_by": "the products' parting", "ΔH_kJ_per_mol": 422, "log10_of_the_prefactor_of_exp(−ΔH/RT)_per_s": 17.0}}, "400 °C": {"log10_of_the_rate_per_s": {"ωB97M-V": -15.8, "PBE0-D3(BJ)": -15.4, "r²SCAN-D4": -15.5, "ωB97M(2)": -16.0, "CCSD(T)": -15.9}, "spread_across_methods_in_powers_of_ten": 0.6, "in_ωB97M-V": {"set_by": "the products' parting", "ΔH_kJ_per_mol": 422, "log10_of_the_prefactor_of_exp(−ΔH/RT)_per_s": 17.0}}}, "species": [{"species": "GaHCl2", "name": "dichlorohydridogallium", "formula": "HCl2Ga", "spin": "singlet", "starts_relaxed": {"by the learned potential": 16, "by DFT, until clearly higher": 3}, "in_PBE0-D3(BJ)": {"bonds_to_the_centre": [{"ligand": "H", "count": 1, "distances_Å": {"Ga–H": 1.528}, "bond_order": 0.89, "relaxed_force_constant_N_per_m": 253, "ligand's_intrinsic_charge_e": -0.14}, {"ligand": "Cl", "count": 2, "distances_Å": {"Ga–Cl": 2.119}, "bond_order": 1.0, "relaxed_force_constant_N_per_m": 253, "ligand's_intrinsic_charge_e": -0.31}], "angles_degrees": {"Cl–Ga–Cl": [115], "Cl–Ga–H": [122]}, "centre's_charge_e": {"intrinsic": 0.76, "Bader": 1.45}, "dipole_moment_D": 1.77, "highest_filled_level_eV": -9.17, "orbital_gap_eV": 7.42, "zero_point_energy_kJ_per_mol": 24.7, "entropy_at_298_K_J_per_mol_K": 300, "strongest_harmonic_infrared_bands_[cm⁻¹,km/mol]": [[135, 7], [412, 23], [440, 158], [607, 68], [2084, 72]], "atoms_Å": "Ga 0.000 0.000 0.000; H 0.403 -0.931 -1.143; Cl -0.056 2.107 -0.217; Cl -0.547 -0.722 1.916"}}, {"species": "GaHCl", "name": "chlorohydridogallium", "formula": "HClGa", "spin": "doublet", "⟨S²⟩_in_ωB97M-V": 0.754, "starts_relaxed": {"by the learned potential": 8, "by DFT, until clearly higher": 3}, "in_PBE0-D3(BJ)": {"bonds_to_the_centre": [{"ligand": "H", "count": 1, "distances_Å": {"Ga–H": 1.592}, "bond_order": 0.91, "relaxed_force_constant_N_per_m": 176, "ligand's_intrinsic_charge_e": -0.12}, {"ligand": "Cl", "count": 1, "distances_Å": {"Ga–Cl": 2.163}, "bond_order": 1.06, "relaxed_force_constant_N_per_m": 209, "ligand's_intrinsic_charge_e": -0.33}], "angles_degrees": {"Cl–Ga–H": [116]}, "centre's_charge_e": {"intrinsic": 0.45, "Bader": 0.91}, "centre's_intrinsic_spin_population": 0.72, "dipole_moment_D": 2.05, "highest_filled_level_eV": -6.38, "orbital_gap_eV": 3.18, "zero_point_energy_kJ_per_mol": 15.8, "entropy_at_298_K_J_per_mol_K": 270, "strongest_harmonic_infrared_bands_[cm⁻¹,km/mol]": [[388, 66], [517, 34], [1736, 134]], "atoms_Å": "Ga 0.000 0.000 0.000; H 0.786 0.329 -1.345; Cl 1.001 -1.347 1.364"}}, {"species": "Cl", "name": "chlorine atom", "formula": "Cl", "smiles": "[Cl]", "spin": "doublet", "⟨S²⟩_in_ωB97M-V": 0.752}], "run_times": ["search over shapes, conformers and spins, with the learned potential OrbMol-v2, 2 runs (3 to 4 atoms): 11 to 16 s each on 4 vCPUs (AMD EPYC).", "PBE0-D3(BJ) relaxations and vibrations, in the DFT code, 3 runs (1 to 4 atoms): 5 to 82 s each on 4 vCPUs (AMD EPYC, Intel Xeon).", "single points in four functionals, with PBE0's charges and bond orders, in the DFT code, 3 runs (1 to 4 atoms): 7 to 36 s each on 4 vCPUs (AMD EPYC, Intel Xeon).", "CCSD(T) in a triple-zeta basis, and MP2 in a quadruple-zeta one, in the DFT code (4 atoms): 11 s on 8 vCPUs (AMD EPYC).", "CCSD(T) in a triple-zeta basis, and MP2 in a quadruple-zeta one, in the DFT code, 2 runs (1 to 3 atoms): 4 to 13 s each on 4 vCPUs (AMD EPYC).", "PBE0-D3(BJ) single points of the two unrelaxed fragments, in the DFT code (3 atoms): 7 s on 4 vCPUs (AMD EPYC)."]}